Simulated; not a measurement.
{"formula": "Ca2AsP", "space_group": "P-6m2", "property": "effective masses", "method": {"name": "r²SCAN+rVV10 without spin–orbit coupling or phonons, as the bare bands' conductivity masses, averaged over each edge's carriers at 300 K", "program": "The DFT code and BoltzTraP2 26.3.1"}, "notes": ["A carrier's mass is the harmonic mean over directions.", "The distance to the next band is the least at one k-point, among the states within 0.1 eV of the edge.", "Spin–orbit coupling splits a degenerate valence top, and can make the holes' density-of-states mass lighter."], "caution": "Some of these results are doubtful; see the notes after them.", "values": {"electron_mass_mₑ": 0.21, "electron_masses_by_direction_mₑ": {"in the ab plane": 1.7, "along c": 0.074}, "electron_density_of_states_mass_mₑ": 0.54, "effective_density_of_conduction_states_at_300_K_per_cm3": 1e+19, "conduction_bottom_at": "Γ", "distance_to_the_next_conduction_band_eV": 1.12, "hole_mass_mₑ": 0.55, "hole_masses_by_direction_mₑ": {"in the ab plane": 0.64, "along c": 0.43}, "hole_density_of_states_mass_mₑ": 0.86, "effective_density_of_valence_states_at_300_K_per_cm3": 2e+19, "valence_top_at": "Γ", "distance_to_the_next_valence_band_eV": 0.0}, "structure": {"cell": {"a": 4.504, "c": 11.401}, "sites": [["Ca", "1a", 0, 0, 0], ["Ca", "1b", 0, 0, 0.5], ["Ca", "2h", "1/3", "2/3", 0.2439], ["As", "2i", "2/3", "1/3", 0.386], ["P", "2i", "2/3", "1/3", 0.1031]], "relaxed_in": "r²SCAN+rVV10", "starting_structure": "a calculated one from the Alexandria database"}, "ground_state": {"method": "r²SCAN+rVV10", "program": "dft", "energy_above_hull_meV_per_atom": 34, "magnetic_order": "none"}, "notes_on_the_results": {"notes": ["Two bands meet at the valence top, to within 5 meV.", "The gap of these bands, 0.22 eV, is well under HSE06's with spin–orbit coupling, 0.52, so a light band's mass is probably too light.", "The remaining notes are on the crystal's structure and ground state.", "Another structure of this formula, one from Alexandria in space group P-6m2 too but with its atoms arranged differently, lies 17 meV per atom below the crystal.", "In r²SCAN+rVV10, a gap as narrow as this crystal's is often half the real one, or less."], "on_the_method": {"known_error": "These bands' gap is far from HSE06's, which our tests don't cover, and a light band's mass can then be off by a factor of two or more."}}, "run_times": {"this_property": ["r²SCAN+rVV10 single point with band energies (8 atoms, 147 k-points, bands at 36 k-points): 15 s on 4 vCPUs (Intel Xeon).", "r²SCAN+rVV10 single point with band energies, 5 runs (8 atoms, 147 k-points): from 7 s (bands at 320 k-points) to 22 s (bands at 241 k-points) on 16 vCPUs, summing to 67 s.", "BoltzTraP2, band interpolation and Boltzmann transport (8 atoms, 4 bands, 597 irreducible k-points): 31 s on 4 vCPUs (AMD EPYC).", "Together these used 21 vCPU-minutes."]}}